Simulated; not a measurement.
{"property": "capture of carriers at a defect's level", "host": "zinc-blende ZnS", "formula": "ZnS", "space_group": "F-43m", "defect": "vanadium (V, which isn't a vacancy) on a site of Zn", "symbol": "V_Zn", "level": "(+1/0)", "series": ["Capture at the levels of V_Zn in zinc-blende ZnS", "Capture at the (+1/0) level of V_Zn in zinc-blende ZnS, alone and with a neighbouring defect", "Capture at the (+1/0) level of defects on a site of Zn in zinc-blende ZnS", "Capture at the (+1/0) level of V on a cation's site, in several hosts"], "method": "Every value is calculated by DFT, and not measured, in our plane-wave PAW DFT code. Each is under its method's name: the screened hybrid HSE06; DD-r²SCAN, which is r²SCAN with a share of 1/ε∞ = 0.184 of unscreened exact exchange; the middle-range hybrid HISS; or plain r²SCAN, whose gap is too narrow. The cell has 216 sites, on r²SCAN's lattice, with one mean-value k-point and smooth cutoffs centred on 360 eV (HSE06 and HISS) and 390 eV (DD-r²SCAN and r²SCAN). Each charge's start came from a search of many sites, shapes and spins in r²SCAN and HSE06. HSE06 relaxed those starts. To find two states that a downhill path joins, one charge's structure is then given the other charge and relaxed. Each method relaxed both states at those spins, and followed each along the line through the minima, with closed shells kept unpolarised. Lower electronic states were searched for at both minima's structures, and not at the other points. The points take a looser SCF tolerance than the default, which moved a test's energy by under 0.2 meV. Where the carrier leaves its orbital on the defect, the difference of the two curves is extended as a straight line. Levels have Kumagai and Oba's correction (Phys. Rev. B 89, 195205), and count from that method's own band edges. The ions beyond the cell are added, as a second vibration that a point charge displaces, to the relaxation energies, Huang–Rhys factors, light, barriers and cross-sections. Cross-sections follow Alkauskas, Yan and Van de Walle (Phys. Rev. B 90, 075202), on each method's anharmonic curves. All take HSE06's electron–phonon coupling with the bands within 26 meV of the edge, uncorrected for the cell's charge, and a point charge's Sommerfeld factor at HSE06's harmonic mean mass. That analysis is by our own code. There is no spin–orbit coupling, dispersion term, vibrational entropy or narrowing of the gap by vibrations.", "lab_check": {"result": "This kind missed most of the marks that were set before it was compared with measurements. Only its levels passed. The figures are HSE06's, mostly for Si, Ge and GaN, and no gate oxide or silicon nitride was checked.", "levels": "Passed in HSE06 and DD-r²SCAN, and missed in the other two. 55 of 57 were found, and missed by 0.13 eV on average (10% of the gap), and by up to 0.67. DD-r²SCAN's missed by 0.13, HISS's by 0.18 and r²SCAN's by 0.28. Differences within a host missed by 0.14 eV, which is 90% of their mean size, though those over 0.2 eV had the right sign in 93% of pairs. The only three in oxides (Ga₂O₃ and ZnO) were all about 0.4 eV too shallow (34 to 71% of their depth). HSE06's gaps of GaN and AlN are 8% too narrow, and the other hybrids' 5 to 16% too wide. Oxides' gaps may be further off.", "relaxation_energies": "Missed. 20 were too large by 0.17 eV on average (53% of the measured mean), as an offset and not a factor, and the other hybrids' were larger still. In GaN about 0.07 eV of that comes from how the measured ones are defined. Changes within a host were good to 28%, and those over 0.1 eV had the right sign in 96% of pairs. Ten phonon energies were 37% too low, largely as they leave out the ions beyond the cell.", "light": "Missed. All 16 energies were too low, by 0.45 eV on average (17%; DD-r²SCAN's missed by 12% and HISS's by 11%) and by up to 1.3 in ZnO, though changes over 0.2 eV within a host all had the right sign. Ten widths in GaN were within 11% on average, but their order was unreliable.", "cross_sections": "Missed badly. 30 of 44 got a value. The 16 that release under three times their relaxation energy were off by a median factor of 10, and by up to 10⁵. The other 14 were off by a median factor of about 6,000, and by up to 10¹⁰ or more, nearly all too low, as were all 7 at attractive centres.", "barriers": "Missed. The cross-sections' own had a value for only 11, which missed by 0.02 eV on average, or as much as their size. Of the 16 classical barriers on the curves, 8 were under 0.1 eV, and the rest were 0.12 to 2.3 eV. So a high barrier or a small cross-section here doesn't show that the real capture is slow."}, "known_error": "A random sample, of 69 levels of 25 defects, was repeated in HSE06 in a cell about twice as large, at one k-point. In gaps over 2 eV the levels moved by 0.3% of the gap on average, the relaxation energies by 1.5% of their mean and the barriers by 5% of theirs. In narrower gaps those were 1.3%, 7% and 27%, the last mostly in a few cases. Cross-sections typically moved under twofold, but at worst by over 10⁵ (in Ge). By the later, fuller set of those repeats, about one in nine distances between the minima, and one in seven Huang–Rhys factors, moved by 10% or more. Searching 26 crossings in all coordinates changed their barriers by about 20% of their mean, and lowered 5 by over 0.1 eV. In a small cell, VASP's HSE06 repeated 172 sums of the two relaxation energies to 0.3% of their mean in the wider gaps, and to 0.5% in the narrower. In one more it ended in another electronic state, and was 55% higher. A barrier that rests on an extended curve is rough. Searching 47 defects again, with three times the random moves, found a state that was over 0.1 eV lower at 5 of their 154 stable charges (3%), all in oxides.", "definitions": "Q is the mass-weighted distance along the straight line from the higher charge's minimum (x = 0) to the lower's (x = 1). A charge's relaxation energy is its energy at the other's structure above its own minimum. Its phonon energy is from the cell's curvature along Q about that minimum, and its Huang–Rhys factor counts the phonons in its relaxation. A barrier on the curves is the least classical energy at which the two states meet, with the carrier at its band's edge. Tunnelling or a crossing off the line can make a real activation energy far lower, and a repulsive centre's field adds to it. Marcus's is (released − λ)²/4λ, for the mean relaxation energy λ, where the two are within twofold. A capture is inverted if it releases more than the final charge's relaxation energy. Light's energies are vertical ones, between the level and that band's edge. They're given where they lie in the gap and both charges keep the carrier on the defect, and don't show that it glows. A width is at half height, for a Gaussian. It takes one vibration along the line for all those in the cell, and so is narrower than they would give wherever soft and stiff ones both take part. A cross-section is for direct capture by many phonons alone, into one final structure, and is the coefficient over √(3kT/m), with the density-of-states mass. It leaves out capture through excited or hydrogen-like states, other vibrations, Auger capture and light, so a real one can be far larger. The carrier is taken to be in its band, though many oxides trap holes by themselves. A host's atom between the sites, with an empty site beside it, has sometimes just swung aside by about 1 Å, with its bonds whole. A small v is a vacancy.", "band_gap_eV": {"HSE06": 3.38, "DD-r²SCAN": 3.94, "HISS": 3.92, "r²SCAN": 2.71}, "level_above_valence_band_eV": {"HSE06": 1.79, "DD-r²SCAN": 1.9, "HISS": 1.79, "r²SCAN": 1.5}, "distance_between_the_minima_u½Å": {"HSE06": 2.45, "DD-r²SCAN": 2.47, "HISS": 2.34, "r²SCAN": 2.44}, "longest_move_of_an_atom_Å": {"HSE06": 0.23, "DD-r²SCAN": 0.24, "HISS": 0.23, "r²SCAN": 0.23}, "part_of_each_relaxation_energy_from_ions_beyond_the_cell_eV": 0.08, "states": [{"charge": 1, "net_spin_μB": 2, "structure_in_HSE06": "One V lies on a 4-fold site of Zn, with 4 S at 2.31 Å.", "relaxation_energy_eV": {"HSE06": 0.49, "DD-r²SCAN": 0.52, "HISS": 0.55, "r²SCAN": 0.43}, "phonon_energy_meV": {"HSE06": 24, "DD-r²SCAN": 25, "HISS": 27, "r²SCAN": 22}, "Huang_Rhys_factor": {"HSE06": 19.0, "DD-r²SCAN": 20.0, "HISS": 19.0, "r²SCAN": 18.0}}, {"charge": 0, "net_spin_μB": 3, "structure_in_HSE06": "One V lies on a 4-fold site of Zn, with 4 S at 2.40 to 2.41 Å.", "relaxation_energy_eV": {"HSE06": 0.48, "DD-r²SCAN": 0.52, "HISS": 0.55, "r²SCAN": 0.43}, "phonon_energy_meV": {"HSE06": 24, "DD-r²SCAN": 24, "HISS": 26, "r²SCAN": 22}, "Huang_Rhys_factor": {"HSE06": 19.0, "DD-r²SCAN": 20.0, "HISS": 20.0, "r²SCAN": 18.0}}], "electron_capture": {"reaction": "V_Zn(+1) + e⁻ → V_Zn(0)", "centre": "attractive", "energy_released_eV": {"HSE06": 1.59, "DD-r²SCAN": 2.03, "HISS": 2.14, "r²SCAN": 1.21}, "barrier_rests_on_an_extended_curve_in": "HSE06, DD-r²SCAN, HISS and r²SCAN", "Marcus's_barrier_eV": {"HSE06": 0.63, "DD-r²SCAN": 1.1, "HISS": 1.13, "r²SCAN": 0.35}, "emitted_light_eV": {"HSE06": 1.11, "DD-r²SCAN": 1.52, "HISS": 1.58, "r²SCAN": 0.78}, "its_width_at_0_K_eV": {"HSE06": 0.27, "DD-r²SCAN": 0.28, "HISS": 0.3, "r²SCAN": 0.25}, "absorbed_light_that_frees_the_carrier_eV": {"HSE06": 2.08, "DD-r²SCAN": 2.56, "HISS": 2.69, "r²SCAN": 1.64}, "doubts_on_the_cross_section": "In HSE06 the capture releases over three times its relaxation energy, where one vibration gives far too little, and other routes usually take over. An attractive centre often captures much faster through its hydrogen-like states.", "direct_multiphonon_cross_section_at_300_K_cm²": {"HSE06": 6e-22, "DD-r²SCAN": "under 1e-24", "HISS": "under 1e-24", "r²SCAN": 7e-19}, "in_HSE06": {"coupling_eV_per_u½Å": 0.011, "coupling_taken_at": "V_Zn(0)", "Sommerfeld_factor_at_300_K": 8.5, "coefficient_at_300_K_cm³_per_s": 1.6e-14, "cross_section_cm²": {"150 K": 1.9e-24, "450 K": 3.1e-20}, "its_activation_energy_near_300_K_eV": 0.25}}, "hole_capture": {"reaction": "V_Zn(0) + h⁺ → V_Zn(+1)", "centre": "neutral", "energy_released_eV": {"HSE06": 1.79, "DD-r²SCAN": 1.9, "HISS": 1.79, "r²SCAN": 1.5}, "Marcus's_barrier_eV": {"HSE06": 0.87, "DD-r²SCAN": 0.92, "HISS": 0.69, "r²SCAN": 0.66}, "emitted_light_eV": {"HSE06": 1.3, "DD-r²SCAN": 1.38, "HISS": 1.23, "r²SCAN": 1.06}, "its_width_at_0_K_eV": {"HSE06": 0.27, "DD-r²SCAN": 0.28, "HISS": 0.3, "r²SCAN": 0.25}, "absorbed_light_that_frees_the_carrier_eV": {"HSE06": 2.27, "DD-r²SCAN": 2.42, "HISS": 2.34, "r²SCAN": 1.93}, "doubts_on_the_cross_section": "In HSE06 the capture releases over three times its relaxation energy, where one vibration gives far too little, and other routes usually take over.", "direct_multiphonon_cross_section_at_300_K_cm²": {"HSE06": "under 1e-24", "DD-r²SCAN": "under 1e-24", "HISS": 7e-24, "r²SCAN": 1.5e-23}, "in_HSE06": {"coupling_eV_per_u½Å": 0.0055, "coupling_taken_at": "V_Zn(+1)", "Sommerfeld_factor_at_300_K": 1.0}}, "agreement_between_methods": {"the_level_lies": {"in the gap's upper half": "HSE06 and r²SCAN", "in the gap's lower half": "DD-r²SCAN and HISS"}, "the_lower_barrier_on_the_curves_is": {"the electron's": "HSE06 and r²SCAN", "the hole's": "DD-r²SCAN and HISS"}, "the_electron's_capture_is": {"inverted": "HSE06, DD-r²SCAN, HISS and r²SCAN"}, "the_hole's_capture_is": {"inverted": "HSE06, DD-r²SCAN, HISS and r²SCAN"}, "range_of_λ_among_the_hybrids_as_percent_of_its_mean": 13}, "atoms_in_HSE06": {"orbital_that_takes_the_carrier": "By Löwdin's projections at x = 0.5 and one k-point, which can make like atoms differ, it has 73% on V1 (mostly d) and 12% on S4 (mostly p), and 0% on the half of the atoms that is furthest from the defect.", "bonds_and_near_distances_that_change_most_Å_from_+1_to_0": ["S1–V1 2.313 → 2.407", "S3–V1 2.313 → 2.407", "S2–V1 2.313 → 2.407", "S4–V1 2.313 → 2.401", "Zn3–S3 2.392 → 2.324", "Zn1–S2 2.391 → 2.323"], "columns": "atom | place at x = 0, in Å from the defect's middle | move to x = 1, in Å | moments at x = 0 and 1, in μB | Bader charges likewise", "nearest_atoms": ["V1 | 0.00 0.00 0.00 | -0.08 -0.08 0.08 | 1.88 2.63 | 1.58 1.34", "S1 | -1.34 1.33 -1.33 | 0.01 0.04 -0.04 | 0.01 0.06 | -1.02 -1.05", "S2 | 1.33 1.33 1.33 | 0.04 0.04 -0.01 | 0.01 0.06 | -1.02 -1.05", "S3 | 1.33 -1.34 -1.33 | 0.04 0.01 -0.04 | 0.01 0.06 | -1.02 -1.05", "S4 | -1.33 -1.33 1.33 | -0.14 -0.14 0.13 | 0.01 0.05 | -1.02 -1.09", "Zn1 | 2.72 2.72 -0.03 | -0.01 -0.01 0.01 | 0.01 0.01 | 0.98 0.98", "Zn2 | -0.03 2.72 2.72 | 0.04 -0.03 -0.04 | 0.01 0.01 | 0.98 0.98", "Zn3 | 2.72 0.03 -2.72 | -0.01 -0.01 0.01 | 0.01 0.01 | 0.98 0.98"]}, "curves_in_HSE06": {"columns": "x | Q in u½Å | the cell's energy in eV above its own minimum, of V_Zn(+1) | of V_Zn(0). Brackets mark a point that the curve leaves out, as one charge's electrons are changing their state there or before it, and a dash one that wasn't obtained.", "points": ["-2.51 | -6.16 | 2.594 | –", "-1.84 | -4.51 | 1.397 | –", "-1.21 | -2.95 | 0.600 | –", "-0.59 | -1.43 | 0.141 | (0.903)", "0.00 | 0.00 | 0.000 | 0.400", "0.25 | 0.61 | 0.026 | 0.225", "0.50 | 1.22 | 0.102 | 0.100", "0.75 | 1.84 | 0.229 | 0.025", "1.00 | 2.45 | 0.405 | 0.000", "1.59 | 3.90 | 1.012 | 0.139", "2.23 | 5.47 | 1.952 | 0.596", "2.89 | 7.09 | 3.208 | 1.395", "3.60 | 8.82 | (4.526) | 2.595"]}, "host_crystal": {"primitive_cell_Å": ["2.6951 -2.6951 0.0000", "-2.6951 0.0000 -2.6951", "2.6951 2.6951 0.0000"], "supercell_matrix": [[-3, 0, 3], [-3, 0, -3], [-3, -6, -3]], "nearest_image_Å": 16.2, "means_over_directions_in_r²SCAN": {"optical_permittivity": 5.43, "static_permittivity": 8.53, "mean_longitudinal_optical_phonon_meV": 42}, "masses_of_one_band_and_valley_in_HSE06": {"electron": {"density_of_states": 0.2, "harmonic_mean": 0.2}, "hole": {"density_of_states": 1.0, "harmonic_mean": 0.39}}}, "run_times": ["HSE06 relaxation and search for lower electronic states in our DFT code, 3 runs (216 atoms): 36 to 78 s each on one H100.", "HSE06 in our DFT code: both charges' relaxations, the points of both curves, and the searches for lower electronic states (216 atoms): 556 s on one H100.", "HSE06 relaxation of the perfect supercell, and band edges in the primitive cell, in our DFT code (216 atoms): 13 s on one H100.", "HSE06 electron–phonon couplings with the band edges in our DFT code (216 atoms): 326 s on one H100.", "DD-r²SCAN in our DFT code: both charges' relaxations, the points of both curves, and the searches for lower electronic states (216 atoms): 680 s on one H100.", "DD-r²SCAN relaxation of the perfect supercell, and band edges in the primitive cell, in our DFT code (216 atoms): 15 s on one H100.", "HISS in our DFT code: both charges' relaxations, the points of both curves, and the searches for lower electronic states (216 atoms): 605 s on one H100.", "HISS relaxation of the perfect supercell, and band edges in the primitive cell, in our DFT code (216 atoms): 23 s on one H100.", "r²SCAN in our DFT code: both charges' relaxations, the points of both curves, and the searches for lower electronic states (216 atoms): 4,896 s on 32 vCPUs (AMD EPYC 9755).", "r²SCAN relaxation of the perfect supercell, and band edges in the primitive cell, in our DFT code (216 atoms): 42 s on 32 vCPUs (AMD EPYC 9755)."]}